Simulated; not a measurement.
{"formula": "CoAsS", "space_group": "Pca2_1", "property": "infrared spectrum", "method": {"name": "r²SCAN, from the harmonic vibrations at Γ and the Born charges", "program": "dft", "known_error": "In our tests of r²SCAN on 200 measured infrared and Raman lines of 41 crystals, half of the frequencies were within 1.6% and nine in ten within 7%, soft ones worst, but no intensity was compared with a measurement."}, "notes": ["By symmetry, the optical modes are 9A2, seen in Raman spectra alone; and 8A1 + 8B1 + 8B2, seen in both Raman and infrared spectra.", "Only a few kinds of bond are examined in naming a mode's motion, so it may also stretch others.", "The lines are at their harmonic, transverse frequencies. Stability away from Γ wasn't calculated. Intensities are areas, averaged over directions and for a mole of the formula as it's written. A relative one has the largest as 100, and is null where symmetry forbids the line. Brackets give the direction of the field that is absorbed. Only the main shares of the kinetic energy are given.", "The remaining notes are on the crystal's structure and ground state.", "A real form can lie above another if it is made at high pressure or temperature. DFT can also misrank two forms, as r²SCAN puts rutile above anatase, and hcp Co above bcc.", "The gap in r²SCAN is typically 20 to 30% too narrow, by our tests."], "caution": "Some of these results are doubtful; see the notes after them.", "structure": {"cell": {"a": 5.561, "b": 5.567, "c": 5.556}, "sites": [["Co", "4a", 0.0051, 0.2408, 0], ["As", "4a", 0.1198, 0.6305, 0.1178], ["S", "4a", 0.1175, 0.1307, 0.3808]], "relaxed_in": "r²SCAN", "starting_structure": "a measured one from the Crystallography Open Database"}, "values": {"infrared_active_lines": 24, "strongest_line_cm-1": 298, "its_intensity_km_per_mol": 129, "total_intensity_km_per_mol": 871, "highest_polar_longitudinal_frequency_cm-1": 407, "lines": [{"frequency_cm-1": 161, "symmetry": "B2 (∥ b)", "relative_intensity": 3, "raman_active": true, "kinetic_energy": "As 66%, Co 25%"}, {"frequency_cm-1": 162, "symmetry": "A1 (∥ c)", "relative_intensity": 3, "raman_active": true, "kinetic_energy": "As 67%, Co 24%"}, {"frequency_cm-1": 164, "symmetry": "A2", "relative_intensity": null, "raman_active": true, "kinetic_energy": "As 64%, Co 23%"}, {"frequency_cm-1": 166, "symmetry": "B1 (∥ a)", "relative_intensity": 2, "raman_active": true, "kinetic_energy": "As 62%, Co 26%"}, {"frequency_cm-1": 182, "symmetry": "A2", "relative_intensity": null, "raman_active": true, "kinetic_energy": "As 68%, Co 28%"}, {"frequency_cm-1": 187, "symmetry": "A2", "relative_intensity": null, "raman_active": true, "kinetic_energy": "As 59%, Co 33%"}, {"frequency_cm-1": 222, "symmetry": "A1 (∥ c)", "relative_intensity": 1, "raman_active": true, "kinetic_energy": "As 96%"}, {"frequency_cm-1": 225, "symmetry": "B2 (∥ b)", "relative_intensity": 9, "raman_active": true, "kinetic_energy": "As 94%"}, {"frequency_cm-1": 237, "symmetry": "B1 (∥ a)", "relative_intensity": 20, "raman_active": true, "kinetic_energy": "As 84%"}, {"frequency_cm-1": 247, "symmetry": "A1 (∥ c)", "relative_intensity": 59, "raman_active": true, "kinetic_energy": "As 45%, S 33%, Co 22%"}, {"frequency_cm-1": 256, "symmetry": "B1 (∥ a)", "relative_intensity": 53, "raman_active": true, "kinetic_energy": "As 45%, Co 32%, S 24%"}, {"frequency_cm-1": 259, "symmetry": "A1 (∥ c)", "relative_intensity": 62, "raman_active": true, "kinetic_energy": "Co 62%, As 24%"}, {"frequency_cm-1": 259, "symmetry": "A2", "relative_intensity": null, "raman_active": true, "kinetic_energy": "Co 75%, As 25%"}, {"frequency_cm-1": 260, "symmetry": "B2 (∥ b)", "relative_intensity": 9, "raman_active": true, "kinetic_energy": "Co 71%, As 22%"}, {"frequency_cm-1": 265, "symmetry": "B1 (∥ a)", "relative_intensity": 42, "raman_active": true, "kinetic_energy": "Co 67%, As 26%"}, {"frequency_cm-1": 271, "symmetry": "A2", "relative_intensity": null, "raman_active": true, "kinetic_energy": "Co 46%, As 31%, S 24%"}, {"frequency_cm-1": 276, "symmetry": "B2 (∥ b)", "relative_intensity": 2, "raman_active": true, "kinetic_energy": "Co 77%"}, {"frequency_cm-1": 279, "symmetry": "A1 (∥ c)", "relative_intensity": 5, "raman_active": true, "kinetic_energy": "Co 85%"}, {"frequency_cm-1": 287, "symmetry": "B1 (∥ a)", "relative_intensity": 14, "raman_active": true, "kinetic_energy": "Co 69%, As 26%"}, {"frequency_cm-1": 289, "symmetry": "A2", "relative_intensity": null, "raman_active": true, "kinetic_energy": "Co 49%, As 40%"}, {"frequency_cm-1": 298, "symmetry": "B2 (∥ b)", "relative_intensity": 100, "raman_active": true, "kinetic_energy": "As 48%, Co 33%, S 18%"}, {"frequency_cm-1": 328, "symmetry": "A1 (∥ c)", "relative_intensity": 0, "raman_active": true, "kinetic_energy": "S 78%, Co 20%", "motion": "stretches Co–S"}, {"frequency_cm-1": 334, "symmetry": "B2 (∥ b)", "relative_intensity": 13, "raman_active": true, "kinetic_energy": "S 77%, Co 21%", "motion": "stretches Co–S"}, {"frequency_cm-1": 339, "symmetry": "A2", "relative_intensity": null, "raman_active": true, "kinetic_energy": "S 71%, Co 27%", "motion": "stretches Co–S"}, {"frequency_cm-1": 344, "symmetry": "B1 (∥ a)", "relative_intensity": 2, "raman_active": true, "kinetic_energy": "S 82%, Co 17%", "motion": "stretches Co–S"}, {"frequency_cm-1": 348, "symmetry": "A2", "relative_intensity": null, "raman_active": true, "kinetic_energy": "S 82%, Co 18%", "motion": "stretches Co–S"}, {"frequency_cm-1": 353, "symmetry": "A1 (∥ c)", "relative_intensity": 85, "raman_active": true, "kinetic_energy": "S 55%, Co 41%", "motion": "stretches Co–S"}, {"frequency_cm-1": 361, "symmetry": "B2 (∥ b)", "relative_intensity": 77, "raman_active": true, "kinetic_energy": "S 70%, Co 28%", "motion": "stretches Co–S"}, {"frequency_cm-1": 362, "symmetry": "B1 (∥ a)", "relative_intensity": 92, "raman_active": true, "kinetic_energy": "S 57%, Co 41%", "motion": "stretches Co–S"}, {"frequency_cm-1": 380, "symmetry": "A1 (∥ c)", "relative_intensity": 13, "raman_active": true, "kinetic_energy": "S 84%", "motion": "stretches As–S"}, {"frequency_cm-1": 406, "symmetry": "A2", "relative_intensity": null, "raman_active": true, "kinetic_energy": "S 87%", "motion": "stretches As–S"}, {"frequency_cm-1": 407, "symmetry": "B2 (∥ b)", "relative_intensity": 6, "raman_active": true, "kinetic_energy": "S 85%", "motion": "stretches As–S"}, {"frequency_cm-1": 407, "symmetry": "B1 (∥ a)", "relative_intensity": 0, "raman_active": true, "kinetic_energy": "S 89%", "motion": "stretches As–S"}]}, "ground_state": {"method": "r²SCAN", "program": "dft", "energy_above_hull_meV_per_atom": 6, "magnetic_order": "none"}, "notes_on_the_results": {"notes": ["The second strongest line, at 362 cm⁻¹, is 92% as strong as the strongest, so a small error could make them change places.", "The Born charges, as means over directions and each element's atoms, are −3.22 for Co, 2.77 for As and 0.45 for S. A line's dipole needn't follow from the mean Born charges, since their principal values run from −4.15 to −2.70 for Co.", "The remaining notes are on the crystal's structure and ground state.", "The crystal lies 6 meV per atom above another structure of this formula, one from the Materials Project in space group Pmn2_1."]}, "run_times": {"this_property": ["r²SCAN DFPT Γ-point phonons, permittivity and Born charges with their ground state (12 atoms, 128 k-points, further k-points of its own for the field's response): 56 s on 16 vCPUs (AMD EPYC)."]}}